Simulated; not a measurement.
{"title": "an adsorbed WOCl taking Cl from the terrace, and leaving as WOCl₂, on W(110) with 1 Cl on the cell's terrace", "sort": "a metal adatom's uptake of a ligand, and its desorption", "process": "chemical etching, by neutral molecules or atoms in a vacuum, with no ions, light or solvent", "equation": "*WOCl + *Cl → WOCl₂(g)", "notation": "A star marks an atom or group that is bound to the metal, and (g) one molecule in the gas. The adatom is written with every ligand that touches it, whether or not that also touches the terrace.", "surface": "W(110), with one W adatom as *WOCl, and 1 further Cl on the terrace in each cell (0.9 per nm²). A learned potential relaxed 240 arrangements, and DFT 3 of the lowest that have just those ligands on the adatom, a further Cl near it and a whole terrace. The lowest that kept those ligands and the terrace in DFT is used, and another form may be lower.", "series": [{"series": "A metal's adatom takes a ligand from the terrace and desorbs (the element that it takes: Cl; the atoms of that element that it already has: 1; its other ligands, which are O atoms: 1; the atoms of that element on the cell's terrace: 1)", "what_changes": "the metal and its face", "here": "W on W(110)"}, {"series": "A metal's adatom takes a ligand from the terrace and desorbs (the metal and its face: W on W(110); the atoms of that element that it already has: 1; its other ligands, which are O atoms: 1; the atoms of that element on the cell's terrace: 1)", "what_changes": "the element that it takes", "here": "Cl"}, {"series": "A metal's adatom takes a ligand from the terrace and desorbs (the metal and its face: W on W(110); the element that it takes: Cl; its other ligands, which are O atoms: 1; the atoms of that element on the cell's terrace: 1)", "what_changes": "the atoms of that element that it already has", "here": 1}, {"series": "A metal's adatom takes a ligand from the terrace and desorbs (the metal and its face: W on W(110); the element that it takes: Cl; the atoms of that element that it already has: 1; the atoms of that element on the cell's terrace: 1)", "what_changes": "its other ligands, which are O atoms", "here": 1}, {"series": "A metal's adatom takes a ligand from the terrace and desorbs (the metal and its face: W on W(110); the element that it takes: Cl; the atoms of that element that it already has: 1; its other ligands, which are O atoms: 1)", "what_changes": "the atoms of that element on the cell's terrace", "here": 1}], "method": {"slab": "The slab was cut from the bulk crystal, with 4 atomic layers. The lowest 2 are held at the bulk's places. For this record DFT relaxed all but the 32 held atoms of the slab's 68 (W₆₅OCl₂), in a periodic cell of 10.95 by 10.95 Å at 109° (1.13 nm²) that is 22.5 Å high.", "dft": "Plane-wave PAW DFT, with a cutoff of 540 eV (around which the plane waves fade out), a 3×3 mesh of k-points centred on Γ, Gaussian smearing of 0.2 eV and a dipole correction. Each gas is one molecule in a box, at the same cutoff. Structures were converged on r²SCAN+rVV10's own forces, to 0.03 eV/Å unless a doubt says otherwise, by our optimiser, in which a learned potential only chooses the next point. Each energy is then a single point with a search for lower electronic states, magnetic ones included. The values in rev-vdW-DF2 and RPBE are such single points on r²SCAN+rVV10's structures, and not those methods' own minima or saddles. RPBE has no dispersion term, so can put a state that dispersion binds, as it does a large adsorbed molecule, far too high.", "search": "Paths were searched with the potential PET-MAD (PET-MAD-S 1.6, learned from r²SCAN without spin), with D3(BJ) added. From 2 choices of reacting atoms it relaxed 95 poses with the bonds half made, tried to climb from 8 of them to saddles, and drove the bonds from 10 other starts, and found 13 paths, repeats included. The choices were of these sorts: with Cl pulled along the terrace; with Cl pulled off the terrace. 3 of the lowest paths were then tried in DFT. Each saddle has a negative curvature in DFT, and was followed down on both sides. A lower path, or another reaction altogether, may exist. Beside those counts, a second search from 27 new starts, with another learned potential, offered DFT two further paths. A further search with the first potential set a terrace's Cl down all around the group, and pulled it in from 5 places where it came to rest. That gave no path, or none that looked clearly better, for DFT to follow. The path from those searches leaves out a move of over 1 Å on the terrace. So a learned potential tried 262 hops, turns and uptakes, in search of a whole route, with any minima that the terrace's symmetry or an exchange of like atoms relates taken as one. DFT sized 1 route, by a few steps of relaxation at new minima, and across the proposed modes of new saddles. The record gives the best that DFT then followed, with each saddle converged and followed down on both sides. Not every saddle's vibrations were calculated, and at those without, only a few directions were tested for a second negative curvature.", "zero_point_terms": "They are harmonic, from the vibrations of 9 atoms at and around the reacting bonds, with all the others held.", "warnings": "The optimiser's points go through the program's interface for dynamics, which can warn of a trajectory's energy whenever the search jumps to an unrelated structure. A real change of electronic state at a given structure shows against its single point, and is then listed as a doubt."}, "known_errors": ["This sort of step hasn't been checked against measurements. In a related check of 14 measured bonds of H, O, Cl and I atoms to metals, r²SCAN+rVV10 overbound by a mean 12% (28% in the four with a halogen), where RPBE erred by 5%.", "In 25 such steps whose site and path were searched again, from other seeds and harder, the barrier moved by a mean 0.09 eV (16%). It fell by 0.1 to 0.2 eV in four, and rose by 0.1 to 0.5 eV in six. ", "Energies are electronic ones, extrapolated to no smearing, with no zero-point, thermal or entropy terms and no spin–orbit coupling. They hold for this slab and coverage, and the slab's size wasn't varied for this case.", "The adatom stands for one that a step edge, an ion or earlier etching has supplied, and the cost of making it isn't included. Real metals often etch through a thicker reacted layer, or as dimers and trimers, which weren't calculated."], "doubts": ["The leaving molecule has an open shell, for which semilocal DFT without spin–orbit coupling is less sure. That bears only on the energies to the gas.", "Some of these results are doubtful; see the notes after them."], "reacting_bonds": {"mechanism_searched": "The adatom binds one more Cl, which may also stay bound to the terrace. The path ends at the adsorbed WOCl₂, if that has a minimum, and the desorption is then given only as an energy.", "bonds_to_form": ["W65–Cl68"], "bonds_free_to_break_or_stay": ["W51–Cl68", "W55–Cl68", "W56–Cl68"]}, "outcome": "Three saddles were found on the path. The step's largest rise is from intermediate 1 to the products apart. The path's end is barely a minimum, and would hardly last. At the path's end the new ligand is on 3 terrace atoms.", "values": [{"quantity": "barrier", "definition": "The energy of saddle 3 less that of intermediate 1. It's the path's largest rise from a minimum to a later saddle. Each method takes its own largest such value, among the sound states that it calculated, so in RPBE it's from the surface before the step to saddle 3.", "eV": {"r²SCAN+rVV10": 1.17, "rev-vdW-DF2": 1.16, "RPBE": 0.96}, "agreement": "The slab's 2 methods with dispersion span 0.01 eV, or 1% of r²SCAN+rVV10's value.", "zero_point_term_to_add_eV": {"r²SCAN+rVV10": -0.01}}, {"quantity": "reverse barrier", "definition": "The energy of saddle 3 less that of the path's end. It's the largest such rise on the way back from the path's end, from a minimum that has the new bond, and before any clearly lower one that lacks it.", "eV": {"r²SCAN+rVV10": 0.02, "rev-vdW-DF2": 0.01, "RPBE": 0.0}, "agreement": "The slab's 2 methods with dispersion span 0.01 eV.", "zero_point_term_to_add_eV": {"r²SCAN+rVV10": -0.01}}, {"quantity": "largest rise", "definition": "Each method's own largest rise from one state to a later one, between the reactants and the products, among the states that it calculated. In r²SCAN+rVV10 it's from intermediate 1 to the products apart.", "eV": {"r²SCAN+rVV10": 6.4, "rev-vdW-DF2": 6.11, "RPBE": 4.42}, "agreement": "The slab's 2 methods with dispersion span 0.29 eV, or 5% of r²SCAN+rVV10's value.", "zero_point_term_to_add_eV": {"r²SCAN+rVV10": -0.05}}, {"quantity": "reaction energy", "definition": "The energy of the products apart less that of the surface before the step. It's negative where the step releases energy. The surface after was relaxed from an earlier path's end, and may not be in its lowest form.", "eV": {"r²SCAN+rVV10": 6.39, "rev-vdW-DF2": 6.1, "RPBE": 4.42}, "agreement": "The slab's 2 methods with dispersion agree on the sign, and span 0.29 eV, or 5% of r²SCAN+rVV10's value. RPBE, without dispersion, has the same sign as r²SCAN+rVV10.", "zero_point_term_to_add_eV": {"r²SCAN+rVV10": -0.04}}, {"quantity": "reaction energy before anything leaves", "definition": "The energy of the path's end less that of the surface before the step. The path's end may not be the adsorbed product's lowest form.", "eV": {"r²SCAN+rVV10": 1.14, "rev-vdW-DF2": 1.14, "RPBE": 0.95}, "agreement": "The slab's 2 methods with dispersion agree on the sign, and span 0.00 eV, or 0% of r²SCAN+rVV10's value. RPBE, without dispersion, has the same sign as r²SCAN+rVV10.", "zero_point_term_to_add_eV": {"r²SCAN+rVV10": -0.01}}, {"quantity": "desorption energy of what leaves", "definition": "The energy of the products apart less that of the path's end. It includes the surface's relaxation afterwards, and no barrier to it was searched for. The path's end may not be the adsorbed product's lowest form.", "eV": {"r²SCAN+rVV10": 5.25, "rev-vdW-DF2": 4.97, "RPBE": 3.47}, "agreement": "The slab's 2 methods with dispersion agree on the sign, and span 0.28 eV, or 5% of r²SCAN+rVV10's value. RPBE, without dispersion, has the same sign as r²SCAN+rVV10.", "zero_point_term_to_add_eV": {"r²SCAN+rVV10": -0.04}}, {"quantity": "reaction energy to the lowest adsorbed product found", "definition": "The energy of the lowest adsorbed product of a separate search, to which no path is given, less that of the surface before the step. In it the adatom is on 4 terrace atoms, and has O at 1.88 Å (on 2 terrace atoms), Cl at 2.29 Å (clear of the terrace) and Cl at 2.39 Å (on 1 terrace atom).", "eV": {"r²SCAN+rVV10": 0.92, "rev-vdW-DF2": 0.92, "RPBE": 0.71}, "agreement": "The slab's 2 methods with dispersion agree on the sign, and span 0.00 eV, or 0% of r²SCAN+rVV10's value. RPBE, without dispersion, has the same sign as r²SCAN+rVV10."}, {"quantity": "desorption energy from the lowest adsorbed product found", "definition": "The energy of the products apart less that of this adsorbed product. No barrier to it was searched for.", "eV": {"r²SCAN+rVV10": 5.47, "rev-vdW-DF2": 5.18, "RPBE": 3.71}, "agreement": "The slab's 2 methods with dispersion agree on the sign, and span 0.29 eV, or 5% of r²SCAN+rVV10's value. RPBE, without dispersion, has the same sign as r²SCAN+rVV10."}], "rate_constants": {"about": "log₁₀ of rates in s⁻¹ over one saddle at one site, by harmonic transition-state theory. Each takes its method's energies, and r²SCAN+rVV10's quantum vibrations of the atoms that the zero-point terms cover, with those under 50 cm⁻¹ raised to that. The spread is that of the methods with dispersion. It isn't the whole error, since tunnelling, other paths, anharmonic motion and the other atoms' entropy are left out. None is given where a barrier is too low for the theory, or from a molecule that the method binds by under 3kT. They haven't been checked against measurements, and aren't rates of growth or etching.", "tables": [{"of": "From intermediate 1 over saddle 3. The products lie above this saddle, so the whole step can be far slower.", "rates": [{"celsius": 25, "log10_per_second": {"r²SCAN+rVV10": -6.5, "rev-vdW-DF2": -6.4, "RPBE": -2.9}, "spread_in_decades": 0.1}, {"celsius": 250, "log10_per_second": {"r²SCAN+rVV10": 2.0, "rev-vdW-DF2": 2.1, "RPBE": 4.1}, "spread_in_decades": 0.1}, {"celsius": 600, "log10_per_second": {"r²SCAN+rVV10": 6.5, "rev-vdW-DF2": 6.6, "RPBE": 7.8}, "spread_in_decades": 0.1}]}]}, "states": {"about": "All of these are r²SCAN+rVV10's, unless a key names another method. An atom's number is its place in the cell, and a bonded neighbour is any atom within about 1.3 times the sum of the covalent radii, which at a saddle can be a mere contact. Energies count from the surface before the step, with any arriving gas far away. An imaginary wavenumber is from DFT's curvature along a direction that the optimiser's model gave, so its size is a lower limit. Atoms' moments are Hirshfeld's. Where a molecule has no bound empty level, its LUMO is a state of its box. A d band's centre is taken from 10 eV below the Fermi level to 5 eV above. The dipole is the whole cell's, and is positive where its positive end is on top.", "in_order": [{"state": "the surface before the step", "is": "a minimum", "energy_eV": 0.0, "lengths_Å": {"W65–Cl68": 4.82, "W51–Cl68": 3.57, "W55–Cl68": 2.59, "W56–Cl68": 4.68}, "bonded_neighbours_Å": {"W51": "10 W at 2.67 to 3.16", "W55": "Cl68 2.59, 10 W at 2.69 to 3.18", "W56": "Cl67 2.65, 11 W at 2.69 to 3.23", "W65": "O66 1.86, Cl67 2.37, W53 2.54, W52 2.55, W49 2.80, W56 2.95", "Cl68": "W54 2.48, W50 2.57, W55 2.59"}, "bader_charges_e": {"W51": -0.02, "W55": 0.11, "W56": 0.25, "W65": 0.74, "Cl68": -0.63}, "work_function_eV": 4.67, "d_band_centres_from_the_fermi_level_eV": {"W51": -0.27, "W55": -0.33, "W56": -0.35, "W65": -0.37}, "dipole_e_Å": 0.25}, {"state": "the path's start", "is": "a minimum", "energy_eV": 0.0, "lengths_Å": {"W65–Cl68": 4.82, "W51–Cl68": 3.57, "W55–Cl68": 2.59, "W56–Cl68": 4.68}}, {"state": "saddle 1", "is": "a saddle", "energy_eV": 0.2, "lengths_Å": {"W65–Cl68": 5.41, "W51–Cl68": 2.96, "W55–Cl68": 2.51, "W56–Cl68": 4.28}, "angles_deg": {"W51–Cl68–W65": 129, "W55–Cl68–W65": 113, "W56–Cl68–W65": 149}, "imaginary_wavenumber_per_cm": 114, "bonded_neighbours_Å": {"W51": "10 W at 2.69 to 3.19, Cl68 2.96", "W55": "Cl68 2.51, 10 W at 2.68 to 3.26", "W56": "Cl67 2.65, 11 W at 2.71 to 3.22", "W65": "O66 1.86, Cl67 2.37, W53 2.54, W52 2.55, W49 2.80, W56 2.95", "Cl68": "W50 2.51, W55 2.51, W54 2.95, W51 2.96"}, "bader_charges_e": {"W51": 0.01, "W55": 0.1, "W56": 0.25, "W65": 0.75, "Cl68": -0.62}, "work_function_eV": 4.64, "dipole_e_Å": 0.27}, {"state": "intermediate 1", "is": "a minimum", "energy_eV": -0.01, "lengths_Å": {"W65–Cl68": 4.95, "W51–Cl68": 2.48, "W55–Cl68": 2.58, "W56–Cl68": 3.97}, "bonded_neighbours_Å": {"W51": "Cl68 2.48, 10 W at 2.68 to 3.21", "W55": "Cl68 2.58, 10 W at 2.69 to 3.18", "W56": "Cl67 2.64, 11 W at 2.73 to 3.21", "W65": "O66 1.86, Cl67 2.38, W52 2.54, W53 2.55, W49 2.80, W56 2.94", "Cl68": "W51 2.48, W50 2.58, W55 2.58"}, "bader_charges_e": {"W51": 0.14, "W55": 0.11, "W56": 0.25, "W65": 0.75, "Cl68": -0.63}, "work_function_eV": 4.67, "dipole_e_Å": 0.25, "other_bonds_since_the_reactants": "W54–Cl68 parted"}, {"state": "saddle 2", "is": "a saddle", "energy_eV": 0.46, "lengths_Å": {"W65–Cl68": 4.01, "W51–Cl68": 2.5, "W55–Cl68": 2.44, "W56–Cl68": 3.08}, "angles_deg": {"W51–Cl68–W65": 83, "W55–Cl68–W65": 110, "W56–Cl68–W65": 50}, "imaginary_wavenumber_per_cm": 68, "bonded_neighbours_Å": {"W51": "Cl68 2.50, 10 W at 2.70 to 3.21", "W55": "Cl68 2.44, 10 W at 2.69 to 3.18", "W56": "11 W at 2.69 to 3.21", "W65": "O66 1.83, Cl67 2.28, W53 2.57, W52 2.61, W49 2.80, W56 3.09", "Cl68": "W55 2.44, W51 2.50"}, "bader_charges_e": {"W51": 0.15, "W55": 0.19, "W56": 0.12, "W65": 0.94, "Cl68": -0.6}, "work_function_eV": 5.08, "dipole_e_Å": -0.01, "other_bonds_since_the_reactants": "W50–Cl68, W54–Cl68 and W56–Cl67 parted"}, {"state": "intermediate 2", "is": "a minimum", "energy_eV": 0.41, "lengths_Å": {"W65–Cl68": 3.73, "W51–Cl68": 2.56, "W55–Cl68": 2.42, "W56–Cl68": 2.64}, "other_bonds_since_the_reactants": "W50–Cl68, W54–Cl68 and W56–Cl67 parted"}, {"state": "saddle 3", "is": "a saddle", "energy_eV": 1.16, "lengths_Å": {"W65–Cl68": 2.86, "W51–Cl68": 2.52, "W55–Cl68": 3.18, "W56–Cl68": 2.59}, "angles_deg": {"W51–Cl68–W65": 117, "W55–Cl68–W65": 128, "W56–Cl68–W65": 71}, "imaginary_wavenumber_per_cm": 103, "bonded_neighbours_Å": {"W51": "Cl68 2.52, 10 W at 2.69 to 3.22", "W55": "10 W at 2.66 to 3.17", "W56": "Cl68 2.59, 11 W at 2.71 to 3.22", "W65": "O66 1.80, Cl67 2.30, Cl68 2.86, W53 2.58, W52 2.66, W49 2.82, W56 3.18", "Cl68": "W51 2.52, W56 2.59, W52 2.86, W65 2.86"}, "bader_charges_e": {"W51": 0.07, "W55": 0.0, "W56": 0.14, "W65": 1.07, "Cl68": -0.63}, "work_function_eV": 5.17, "dipole_e_Å": -0.06, "other_bonds_since_the_reactants": "W52–Cl68 formed, and W50–Cl68, W54–Cl68 and W56–Cl67 parted"}, {"state": "the path's end", "is": "a minimum", "energy_eV": 1.14, "lengths_Å": {"W65–Cl68": 2.63, "W51–Cl68": 2.59, "W55–Cl68": 3.43, "W56–Cl68": 2.61}, "bonded_neighbours_Å": {"W51": "Cl68 2.59, 10 W at 2.69 to 3.20", "W55": "10 W at 2.66 to 3.16", "W56": "Cl68 2.61, 11 W at 2.70 to 3.21", "W65": "O66 1.80, Cl67 2.30, Cl68 2.63, W53 2.58, W52 2.67, W49 2.81, W56 3.21", "Cl68": "W51 2.59, W56 2.61, W65 2.63, W52 2.67"}, "bader_charges_e": {"W51": 0.04, "W55": -0.02, "W56": 0.14, "W65": 1.13, "Cl68": -0.64}, "work_function_eV": 5.19, "dipole_e_Å": -0.07, "other_bonds_since_the_reactants": "W52–Cl68 formed, and W50–Cl68, W54–Cl68 and W56–Cl67 parted"}, {"state": "the surface after the step", "is": "a minimum", "bonded_neighbours_Å": {"W51": "10 W at 2.68 to 3.16", "W55": "10 W at 2.68 to 3.16", "W56": "10 W at 2.68 to 3.16"}, "bader_charges_e": {"W51": -0.06, "W55": -0.06, "W56": -0.06}, "work_function_eV": 4.99, "dipole_e_Å": 0.06}, {"state": "the leaving gas", "is": "a molecule of WOCl₂", "lengths_Å": {"W65–Cl68": 2.26}, "bonded_neighbours_Å": {"W65": "O66 1.68, Cl68 2.26, Cl67 2.26", "Cl68": "W65 2.26"}, "bader_charges_e": {"W65": 1.94, "Cl68": -0.55}, "moments_muB": {"molecule": 2.0, "W65": 1.85}, "homo_lumo_gap_eV": {"r²SCAN+rVV10": 1.79}}]}, "structures": {"about": "Positions in Å of the reacting groups and the atoms that hold them, with the vacuum along +z. The minima and saddles are r²SCAN+rVV10's. The slab is periodic in its plane, so two bonded atoms may be printed a cell apart.", "the path's start": "W49 3.61 5.16 12.88; W50 2.70 7.76 12.68; W51 5.43 0.02 12.63; W52 4.55 2.56 12.64; W53 6.42 5.18 12.63; W54 5.54 7.72 12.65; W55 8.20 0.02 12.67; W56 7.30 2.56 12.78; W65 5.43 3.93 14.60; O66 3.93 5.01 14.82; Cl67 7.23 2.62 15.42; Cl68 7.89 -1.72 14.56", "saddle 1": "W49 3.61 5.17 12.89; W50 2.71 7.70 12.65; W51 5.45 0.01 12.67; W52 4.56 2.55 12.64; W53 6.40 5.19 12.64; W54 5.51 7.74 12.66; W55 8.24 0.04 12.65; W56 7.31 2.59 12.77; W65 5.43 3.91 14.61; O66 3.92 4.98 14.83; Cl67 7.25 2.63 15.42; Cl68 7.32 -1.30 14.56", "saddle 2": "W49 3.61 5.19 12.84; W50 2.74 7.73 12.61; W51 5.45 0.01 12.70; W52 4.54 2.57 12.67; W53 6.41 5.18 12.66; W54 5.47 7.75 12.61; W55 8.26 -0.02 12.68; W56 7.29 2.63 12.71; W65 5.36 4.01 14.69; O66 3.85 5.04 14.81; Cl67 6.68 3.26 16.39; Cl68 6.92 0.32 14.70", "saddle 3": "W49 3.62 5.21 12.82; W50 2.74 7.77 12.62; W51 5.48 -0.03 12.66; W52 4.51 2.57 12.70; W53 6.41 5.18 12.67; W54 5.48 7.76 12.63; W55 8.26 -0.01 12.65; W56 7.31 2.62 12.70; W65 5.34 4.07 14.74; O66 3.89 5.12 14.83; Cl67 6.65 3.95 16.62; Cl68 6.20 1.34 14.65", "the path's end": "W49 3.61 5.21 12.82; W50 2.74 7.77 12.62; W51 5.49 -0.02 12.66; W52 4.50 2.57 12.70; W53 6.41 5.18 12.67; W54 5.48 7.75 12.63; W55 8.26 -0.01 12.63; W56 7.32 2.60 12.70; W65 5.32 4.08 14.74; O66 3.87 5.14 14.83; Cl67 6.63 4.08 16.64; Cl68 5.98 1.53 14.67"}, "notes_on_the_results": {"doubts": ["Another proposed path, which might be lower, came to nothing in DFT. The path has a hump, at which no saddle was found."]}, "run_times": ["search for an adatom's site with the learned potential PET-MAD and D3(BJ), 2 runs (68 atoms): 411 to 649 s each on 16 vCPUs (AMD EPYC).", "r²SCAN+rVV10 relaxation, with the learned potential PET-MAD choosing the steps, 9 runs (64 to 68 atoms): 148 to 1,078 s each on 16 vCPUs (AMD EPYC, AMD EPYC 9755, Intel Xeon, Intel Xeon Platinum 8488C).", "r²SCAN+rVV10 single point, with a search for lower electronic states, 17 runs (64 to 68 atoms): 471 to 1,798 s each on 16 vCPUs (AMD EPYC, AMD EPYC 9755, Intel Xeon, Intel Xeon 6975P-C, Intel Xeon Platinum 8375C).", "r²SCAN+rVV10 relaxations of a molecule in the DFT code, from several shapes and spins (4 atoms): 764 s on 8 vCPUs (AMD EPYC).", "search for the step's paths with the learned potential PET-MAD and D3(BJ) (68 atoms): 1,326 s on 16 vCPUs (AMD EPYC).", "starts for a second search with the learned potential PET-MAD and D3(BJ) (68 atoms): 203 s on 8 vCPUs (AMD EPYC).", "searches for saddles and their ends with a learned potential, and not DFT, 6 runs (68 atoms): 83 to 156 s each on one shared H100.", "single points on a second search's paths with the learned potential PET-MAD and D3(BJ) (68 atoms): 125 s on 4 vCPUs (AMD EPYC).", "r²SCAN+rVV10 search for saddles and their ends in the DFT code, with the learned potential PET-MAD choosing the steps, 2 runs (68 atoms): 4,331 to 14,243 s each on 16 vCPUs (AMD EPYC, AMD EPYC 9755).", "r²SCAN+rVV10 relaxation of a molecule in the DFT code, with the learned potential PET-MAD choosing the steps, 2 runs (4 atoms): 143 to 147 s each on 8 vCPUs (AMD EPYC).", "r²SCAN+rVV10 single point of a molecule in the DFT code, with a search for lower electronic states, 2 runs (4 atoms): 59 to 112 s each on 8 vCPUs (AMD EPYC, Intel Xeon).", "rev-vdW-DF2 single point of a molecule in the DFT code, with a search for lower electronic states (4 atoms): 65 s on 8 vCPUs (Intel Xeon).", "RPBE single point of a molecule in the DFT code, with a search for lower electronic states (4 atoms): 31 s on 8 vCPUs (Intel Xeon).", "rev-vdW-DF2 single point, with a search for lower electronic states, 3 runs (68 atoms): 273 to 671 s each on 16 vCPUs (AMD EPYC, AMD EPYC 9755).", "RPBE single point, with a search for lower electronic states, 3 runs (68 atoms): 229 to 529 s each on 16 vCPUs (AMD EPYC, AMD EPYC 9755).", "rev-vdW-DF2 single points on 3 structures in the DFT code, with a search for lower electronic states (68 atoms): 810 s on 16 vCPUs (AMD EPYC).", "RPBE single points on 3 structures in the DFT code, with a search for lower electronic states (68 atoms): 2,364 s on 16 vCPUs (Intel Xeon).", "r²SCAN+rVV10 force constants by finite differences in the DFT code, 8 runs (64 to 68 atoms): 1,371 to 4,167 s each on 16 vCPUs (AMD EPYC, AMD EPYC 9755, Intel Xeon, Intel Xeon 6975P-C).", "r²SCAN+rVV10 force constants by finite differences in the DFT code (4 atoms): 235 s on 8 vCPUs (Intel Xeon).", "search for paths from an adatom's other sides with the learned potential PET-MAD and D3(BJ) (68 atoms): 446 s on 16 vCPUs (AMD EPYC).", "relaxations with a learned potential, and not DFT (68 atoms): 1 s on one shared H100.", "r²SCAN+rVV10 rough relaxation of a proposed saddle across its mode in the DFT code, with the learned potential PET-MAD choosing the steps, 3 runs (68 atoms): 170 to 359 s each on 16 vCPUs (Intel Xeon 6975P-C, Intel Xeon Platinum 8488C).", "r²SCAN+rVV10 rough relaxation of a proposed minimum in the DFT code, with the learned potential PET-MAD choosing the steps, 2 runs (68 atoms): 144 to 264 s each on 16 vCPUs (AMD EPYC 9755).", "rev-vdW-DF2 single points on 4 structures in the DFT code, with a search for lower electronic states (68 atoms): 2,042 s on 16 vCPUs (AMD EPYC 9755).", "RPBE single points on 4 structures in the DFT code, with a search for lower electronic states (68 atoms): 1,749 s on 16 vCPUs (AMD EPYC 9755)."]}